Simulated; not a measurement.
{"material": "amorphous Ge₃₇In₁₂Te₅₁", "family": "selector and phase-change alloys", "design": {"base": "Te", "second": "In", "second_percent": 12, "third": "Ge", "third_percent": 37, "fourth": null, "fourth_percent": 0}, "nominal_atomic_percent": {"Ge": 37.0, "In": 12.0, "Te": 51.0}, "method": "A learned potential (a NEP) cooled 6 melts of about 100 atoms (starting temperature 1200 K) at 0.7 to 2.1 K/ps, under 0.3 GPa, and another, PET-MAD, annealed them. r²SCAN+rVV10 then relaxed each glass's atoms and volume at 0 K. The melts were cooled under a load, which was chosen to bring six trial glasses near their measured densities. So fast a quench leaves more disorder than a real glass has, and the composition may really crystallise or unmix. The cells were relaxed in r²SCAN+rVV10 at one k-point, without spin, first by VASP and then more tightly by our DFT code, which moved a cell's atoms by up to 1.12 Å. The density, the neighbours, the spectrum and HSE06's levels are our DFT code's, of the cells as it left them. The moduli, the formation energy and any dielectric constant are VASP's, of the cells as VASP had left them. A cell counts as relaxed if no force is over 0.15 eV/Å. A learned potential proposes how the ions follow a strain or a field, and directions in which it slides are pinned. That can leave one cell's modulus a fifth too high. The moduli are Voigt's averages, an upper bound. Neighbours are counted within 0.4 Å of the sum of their covalent radii but not across four-membered rings, and their means are over the atoms. The mean bond length averages each kind of bond's median. The formation energy is from the elements' crystals and molecules, whose runs had their own cutoff and k-meshes, with no correction. The electrons' responses are plain r²SCAN's. The spectrum is our DFT code's, of independent electrons on a 2×2×2 mesh, with the empty bands raised by HSE06's shift. Tauc's line is fitted where α is 100,000 to 400,000 per cm. The index is at 1550 nm, from that spectrum alone. The index leaves out the defects' absorption, below the Tauc gap or under 0.25 eV in r²SCAN. A nearly gapless cell's index can be a fifth from the others'. The gap between a cell's HSE06 levels is left out where its gap at Γ in r²SCAN+rVV10 is under 0.25 eV, as such a cell may have a lower state with spin. In plain r²SCAN the mean gap of the cells whose HSE06 gaps are given is 0.40 eV at Γ, but 0.19 eV on the spectrum's mesh, so a gap at Γ can overstate a cell's band gap.", "check_against_measurements": {"summary": "Against measurements on chalcogenide films and glasses, this method's mean error, and its root-mean-square error in a change, were: density 3% low and 4% (32 cases, and 1 with no value); Young's modulus 14% low and 20% (32 cases); index 7% high and 11% (18 cases); dielectric constant κ 4% high and 24% (8 cases, and 2 with no value); Tauc gap 22% low and 29% (27 cases). Over amorphous materials of all sorts, they were 1% high and 2% for 50 bond lengths, and 1% high and 13% for 53 coordination numbers. Between like materials the Tauc gap did no better than predicting no change. There were too few cases to judge dielectric constant κ. No formation energy or thermal conductivity was compared. The check didn't have our DFT code's relaxation, spectra and levels, so the errors with those are untested.", "properties": {"density": {"bar": "met", "least_change_taken_as_resolved": "10%"}, "Young's modulus": {"bar": "missed, with an error in a change of 20%, against a bar of 13% and 44% for predicting no change", "least_change_taken_as_resolved": "22%"}, "refractive index": {"bar": "missed, with an error in a change of 11%, against a bar of 3.5% and 22% for predicting no change", "least_change_taken_as_resolved": "13%"}, "mean bond length": {"bar": "missed, with an error in a change of 2.7% among films, against a bar of 2% and 22% for predicting no change", "least_change_taken_as_resolved": "4%"}, "mean coordination number": {"bar": "missed, with an error in a change of 13% (15% among films), against a bar of 10% and 69% for predicting no change", "least_change_taken_as_resolved": "17%"}}, "failed": {"Tauc gap, between like materials": "an error in a change of 29%, against a bar of 9% and 24% for predicting no change"}}, "density_g_per_cm3": {"mean": 5.627, "standard_error": 0.028, "cells": 6}, "youngs_modulus_gpa": null, "refractive_index": {"mean": 4.568, "standard_error": 0.034, "cells": 6}, "tauc_gap_ev": {"mean": 0.405, "standard_error": 0.069, "cells": 6}, "mean_coordination": {"mean": 3.11, "standard_error": 0.029, "cells": 6}, "mean_bond_length_angstrom": {"mean": 2.756, "standard_error": 0.005, "cells": 6}, "formation_energy_ev_per_atom": {"mean": -0.027, "standard_error": 0.003, "cells": 6}, "reuss_lower_bound_on_youngs_modulus_gpa": null, "neighbours": {"Ge": {"Ge": {"number": 0.766, "median_distance_angstrom": 2.553}, "In": {"number": 0.122, "median_distance_angstrom": 2.741}, "Te": {"number": 2.518, "median_distance_angstrom": 2.734}}, "In": {"Ge": {"number": 0.375, "median_distance_angstrom": 2.741}, "In": {"number": 0.028, "median_distance_angstrom": 3.056}, "Te": {"number": 3.569, "median_distance_angstrom": 2.867}}, "Te": {"Ge": {"number": 1.827, "median_distance_angstrom": 2.734}, "In": {"number": 0.84, "median_distance_angstrom": 2.867}, "Te": {"number": 0.026, "median_distance_angstrom": 2.885}}}, "spectrum": {"note": "Near and below the gap it includes the defect states that so fast a quench leaves. There one cell's transition can dominate, and so coarse a mesh can exaggerate it. Points that those lowest transitions dominate are left out.", "photon_energy_ev": [0.9, 1.4, 1.9, 2.4, 2.9, 3.4], "epsilon_2": [8.455, 11.137, 13.141, 15.213, 16.4, 16.737]}, "each_cells_hse06_gap_between_levels_at_gamma_ev": [null, 0.613, 0.76, 0.376, 0.555, 0.626], "hse06_shift_of_the_spectrum_ev": 0.237, "each_cells_refractive_index": [4.59, 4.431, 4.618, 4.714, 4.574, 4.535], "notes_on_the_results": {"why_null": "Values of youngs_modulus_gpa and reuss_lower_bound_on_youngs_modulus_gpa that aren't known to be sound are left out.", "remarks": ["1 of the 6 melts showed Bragg peaks at first, and ended amorphous only when cooled again, faster.", "Cell 1 gave no response to a field. As VASP had left it, its gap in r²SCAN is under 0.25 eV, which is too narrow for a finite field.", "Cell 2 gave no response to a field. As VASP had left it, its gap in r²SCAN is under 0.25 eV on the spectrum's finer mesh, which is too narrow for a finite field, and its response is left out.", "Cell 3 gave no response to a field. As VASP had left it, its gap in r²SCAN is under 0.25 eV, which is too narrow for a finite field.", "Cell 4 gave no response to a field. The electrons didn't reach self-consistency.", "HSE06's highest filled and lowest empty levels at Γ may be a defect's.", "HSE06's shift is how much further apart it puts the six levels on each side of the gap, on average, than r²SCAN does.", "Tauc's line is fitted to the cells' mean r²SCAN spectrum of independent electrons, raised by HSE06's shift, where α is 100,000 to 400,000 cm⁻¹.", "The cells that have a spectrum have a mean density of 5.627 g/cm³.", "These cells' mean spectrum absorbs at the index's wavelength (α is about 70,000 cm⁻¹), so that figure is the real part."]}, "run_times": ["melt and quench on a learned NEP in LAMMPS, and an anneal on PET-MAD-S 1.6, 6 runs (100 atoms): 840 to 1,430 s each on 4 vCPUs (AMD EPYC, Intel Xeon).", "r²SCAN+rVV10 relaxation in our DFT code, 6 runs (100 atoms): 76 to 241 s each on 8 vCPUs (AMD EPYC).", "r²SCAN optical spectrum and HSE06 levels in our DFT code, 6 runs (100 atoms): 110 to 265 s each on 16 vCPUs (AMD EPYC, Intel Xeon)."]}